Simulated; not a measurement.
{"formula": "SiC", "space_group": "P3m1", "property": "surface energy and band edges", "of": {"face": "(1 1 -2 0)", "termination": "SiC, with SiC at 1.54 Å beneath it as cut"}, "method": {"name": "r²SCAN on a slab, with HSE06 for the band edges that are marked so", "program": "dft", "known_error": "In our tests on ten faces, ionisation energies were on average 0.4 eV off in HSE06 and 0.8 in r²SCAN, and up to 1.1 and 1.7 too low (MgO), and seven faces' affinities 0.3 and 0.4 eV off on average, and up to 0.9 and 1.2; the surface energy is untested."}, "notes": ["The band edges are the crystal's own, and leave out the face's states in the gap.", "The cut breaks 14.9 Si–C (1.88 to 1.89 Å) bonds per nm², for the two new faces together.", "The slab is bare and stoichiometric. A learned potential (PET-OMat) chose its cut and starting positions, from which r²SCAN relaxed it, with its middle held. A reconstruction may have been missed.", "The remaining notes are on the crystal's structure and ground state.", "The gap in r²SCAN is typically 20 to 30% too narrow, by our tests."], "values": {"surface_energy_J_per_m2": 3.1, "ionisation_energy_eV": 6.13, "electron_affinity_eV": 3.96, "ionisation_energy_hse06_eV": 6.5, "electron_affinity_hse06_eV": 3.8, "gap_at_face_eV": 0.99, "filled_surface_states_above_valence_top_eV": 0.46, "empty_surface_states_below_conduction_bottom_eV": 0.72, "tensile_surface_stress_averaged_over_directions_N_per_m": -1.1, "outer_atoms_move_out_from_slab_middle_A": {"Si": -0.24, "C": -0.02}}, "measured": ["Measured on SiC (6H, P63mc): electron affinity 3.3 eV.", "Measured on SiC (phase not stated): electron affinity 4 eV.", "Measured on SiC (phase not stated): ionisation energy 6.46 eV (p-type; sum of electron affinity and band gap).", "Measured on SiC (cubic, F-43m): ionisation energy 7 eV (photoemission threshold).", "Measured on SiC (phase not stated): ionisation energy 6.5 eV (approximate value).", "Measured on SiC (phase not stated): mean surface energy 2.8 J/m² (ceramic).", "Measured on SiC (hexagonal, P63mc): mean surface energy 3 J/m²."], "structure": {"cell": {"a": 3.079, "c": 35.243}, "sites": [["Si", "1a", 0, 0, 0], ["Si", "1a", 0, 0, 0.143], ["Si", "1a", 0, 0, 0.3572], ["Si", "1a", 0, 0, 0.5714], ["Si", "1a", 0, 0, 0.7143], ["Si", "1b", "1/3", "2/3", 0.0715], ["Si", "1b", "1/3", "2/3", 0.2857], ["Si", "1b", "1/3", "2/3", 0.4286], ["Si", "1b", "1/3", "2/3", 0.6429], ["Si", "1b", "1/3", "2/3", 0.8572], ["Si", "1c", "2/3", "1/3", 0.2143], ["Si", "1c", "2/3", "1/3", 0.5], ["Si", "1c", "2/3", "1/3", 0.7857], ["Si", "1c", "2/3", "1/3", 0.9286], ["C", "1a", 0, 0, 0.0536], ["C", "1a", 0, 0, 0.1965], ["C", "1a", 0, 0, 0.4109], ["C", "1a", 0, 0, 0.6249], ["C", "1a", 0, 0, 0.7679], ["C", "1b", "1/3", "2/3", 0.1252], ["C", "1b", "1/3", "2/3", 0.3392], ["C", "1b", "1/3", "2/3", 0.4822], ["C", "1b", "1/3", "2/3", 0.6966], ["C", "1b", "1/3", "2/3", 0.9109], ["C", "1c", "2/3", "1/3", 0.2679], ["C", "1c", "2/3", "1/3", 0.5536], ["C", "1c", "2/3", "1/3", 0.8392], ["C", "1c", "2/3", "1/3", 0.9822]], "relaxed_in": "r²SCAN", "starting_structure": "a measured one from the Crystallography Open Database", "slab": {"atoms": 308, "thickness_A": 16.9, "surface_cell": {"a": 5.33, "b": 35.24, "gamma": 90.0}}}, "ground_state": {"method": "r²SCAN", "program": "dft", "energy_above_hull_meV_per_atom": 0, "magnetic_order": "none"}, "run_times": {"this_property": ["The learned potential PET-OMat, first guess at the structure, which DFT may not use (28 atoms): 10 s on 4 vCPUs (Intel Xeon).", "The learned potential PET-OMat, screening and relaxations of candidate slabs, 5 runs: from 57 s (at most 128 atoms, 1 face) to 4.8 min (at most 200 atoms, 6 faces) on 16 vCPUs, summing to 14 min.", "r²SCAN relaxation in a fixed cell, 3 runs (cell with vacuum): from 95 s (196 atoms, 4 k-points, 5 steps) to 4.3 min (308 atoms, 5 k-points, 4 steps) on 16 vCPUs (AMD EPYC), summing to 7.8 min.", "r²SCAN relaxation in a fixed cell (112 atoms, 24 k-points, cell with vacuum, 6 steps): 11 s on one H100 GPU.", "r²SCAN single point, 6 runs (cell with vacuum): from 16 s (56 atoms, 49 k-points) to 6.6 min (168 atoms, 36 k-points) on 16 vCPUs (AMD EPYC), summing to 18 min.", "r²SCAN single point, 5 runs: from 12 s (28 atoms, 49 k-points) to 5.8 min (28 atoms, 900 k-points) on 4 vCPUs (Intel Xeon), summing to 11 min.", "r²SCAN single point (28 atoms, 648 k-points): 3 s on one H100 GPU.", "r²SCAN single point with band energies (308 atoms, 6 k-points, bands at 14 k-points, cell with vacuum): 10 min on 16 vCPUs (AMD EPYC).", "r²SCAN single point with band energies (28 atoms, 49 k-points, bands at 1 k-point): 7 s on 4 vCPUs (Intel Xeon 6975P-C).", "HSE06 single point with band energies (28 atoms, 64 k-points, bands at 1 k-point): 41 s on 16 vCPUs (AMD EPYC).", "r²SCAN single point with band energies (28 atoms, 64 k-points, bands at 1 k-point): 15 s on 4 vCPUs (Intel Xeon).", "r²SCAN single point, 16 runs: from 8 s (56 atoms, 49 k-points, cell with vacuum) to 14 min (168 atoms, 36 k-points, cell with vacuum) on 16 vCPUs, summing to 59 min.", "r²SCAN single point (28 atoms, 70 k-points): 14 s on 4 vCPUs (AMD EPYC).", "HSE06 single point, 4 runs (cell with vacuum): from 4.3 min to 17 min (both of those: 112 atoms, 7 k-points) on 16 vCPUs, summing to 45 min.", "r²SCAN relaxation in a fixed cell, 7 runs (cell with vacuum): from 3.1 min (112 atoms, 6 k-points, 9 steps) to 9.7 min (112 atoms, 24 k-points, 6 steps) on 16 vCPUs, summing to 34 min.", "Together these used 51 vCPU-hours and 14 s of an H100.", "These runs were for 6 cuts of its faces together."]}}